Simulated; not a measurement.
{"formula": "Ca3Rh2(SeO3)6", "space_group": "R-3c", "property": "refractive index and optical absorption", "method": {"name": "r²SCAN by independent particles, moved to HSE06's gap, without excitons, local fields, phonons or spin–orbit coupling", "program": "dft", "known_error": "In our tests on 54 crystals with direct gaps over 1.2 eV, it missed the refractive index measured below the gap by 3% on average, while Abbe numbers were about a quarter too high, and absorption near the edge was often only half the measured."}, "notes": ["If this gap lies between the filled and the empty d levels of Rh, excitations within that shell can absorb light far below it.", "The onsets share the error of HSE06's gap. In our tests on 13 compounds of Ru, Rh or Os without moments, to which it gave under 2.3 eV, HSE06's gap was always wider than the measured one, by 0.35 eV on average.", "Coordinates of k are in the reciprocal axes of the conventional cell.", "The remaining notes are on the crystal's structure and ground state.", "In our tests on compounds of Rh, Ir, Pd, Pt or Au with oxygen or a halogen, the gap in r²SCAN was typically 30 to 50% narrower than HSE06's, which may itself be too wide."], "values": {"refractive_index_at_long_wavelengths": 1.96, "electronic_permittivity": 3.85, "refractive_index_at_589_nm": 2.01, "refractive_index_at_589_nm_by_polarisation": {"across c": 2.05, "along c": 1.94}, "birefringence_at_long_wavelengths": 0.1, "birefringence_at_589_nm": 0.106, "abbe_number": 25, "onset_of_direct_absorption_at_1_per_μm_eV": 3.65, "onset_above_band_gap_eV": 0.02, "onset_of_direct_absorption_at_10_per_μm_eV": 3.97, "direct_absorption_at_589_nm_per_μm": 0, "efficiency_of_an_ideal_solar_cell_0.5_μm_thick_by_direct_absorption_percent": 0.7}, "structure": {"cell": {"a": 8.489, "c": 39.378}, "sites": [["Ca", "18e", 0.4076, 0, 0.25], ["Rh", "6a", 0, 0, 0.25], ["Rh", "6b", 0, 0, 0], ["Se", "36f", 0.0119, 0.2984, 0.8035], ["O", "36f", 0.0608, 0.2298, 0.3913], ["O", "36f", 0.0661, 0.211, 0.032], ["O", "36f", 0.0948, 0.2207, 0.2183]], "relaxed_in": "r²SCAN", "starting_structure": "a guess, made by putting other elements into another crystal's structure, and relaxing or resizing it with learned potentials"}, "ground_state": {"method": "r²SCAN", "program": "dft", "energy_above_hull_meV_per_atom": 0, "magnetic_order": "none"}, "notes_on_the_results": {"notes": ["Every transition is moved up by 1.45 eV, which makes the least direct gap 3.63 eV, as in HSE06. That is also its band gap.", "The transition across r²SCAN's least direct gap, at the zone-boundary point k = (0, 0.5, 1), is weak: its Kane energy 2|p|²/m is 0.06 eV, as a mean over polarisations (0.01 across c and 0.18 along c). The first transition at that point whose mean Kane energy is 1 eV or more lies 2.39 eV higher.", "Some polarisation reaches 1 per μm at 3.63 eV, and at 3.71 eV all of them do, a spread of 0.08 eV. By axis, it is first reached at 3.71 eV across c and 3.63 eV along c.", "Up to 11 eV, the mean ε₂, smoothed by 0.1 eV, has peaks of 1.2 at 4.2 eV, 4.7 at 6.4 eV, 4.8 at 7.1 eV and 4.5 at 8.0 eV."]}, "run_times": {"this_property": ["HSE06 single point with band energies (58 atoms, 16 k-points, bands at 2 k-points): 49 s on 32 vCPUs (AMD EPYC).", "r²SCAN single point with independent-particle optics (58 atoms, 25 k-points, 492 bands, k·p interpolation between the k-points): 92 s on 16 vCPUs (Intel Xeon).", "r²SCAN single point with independent-particle optics (58 atoms, 25 k-points, 1 k-point for the optics, 132 empty bands): 47 s on 16 vCPUs (Intel Xeon).", "Together these used 63 vCPU-minutes."]}}